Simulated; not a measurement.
{"formula": "HgSe", "space_group": "P3_221", "property": "point defect", "of": {"defect": "F on Se's site"}, "method": {"name": "DD-RSH-CAM supercell at one k-point, with the atoms held where r²SCAN+rVV10 left them after a search in PBEsol, and corrected for its size", "program": "VASP 6.6.1, with our DFT code for the band gap and the permittivities, and pydefect 0.10.1 for the correction", "known_error": "Seventeen donors' levels were 0.19 eV from measured ones on average, but the six deeper than 0.1 eV were 0.4 off and the worst 1.7."}, "notes": ["Charges from +1 to −1 were calculated, in a supercell of 54 atoms whose images lie 12.3 Å apart. There, at one mean-value k-point, away from Γ, VASP relaxed eleven defect structures with PBEsol, and then, with r²SCAN+rVV10, the best at each charge that the defect held. A relaxation stops, often at its first step in the second functional, once it is predicted to gain under 4 meV more in the first or 8 meV in the second, and that gain is counted. One that runs out of steps may have up to 50 meV left. The size correction (after Kumagai and Oba) uses a static permittivity of 20 to 29 by axis.", "Only the nearest neighbours are listed, so longer bonds may be left out.", "The remaining notes are on the crystal's structure and ground state.", "Without spin–orbit coupling, a narrow gap in r²SCAN+rVV10 of a compound of Sb, Te, Hg or Tl can be too wide as well as too narrow."], "values": {"host_band_gap_eV": 1.48, "stable_charges": [1, -1], "transition_levels": [{"charges": "+1/-1", "above_valence_band_eV": 1.25, "below_conduction_band_eV": 0.24}]}, "structure": {"cell": {"a": 4.299, "c": 9.793}, "sites": [["Hg", "3a", 0.3041, 0, "2/3"], ["Se", "3b", 0.4857, 0, "1/6"]], "relaxed_in": "r²SCAN+rVV10", "starting_structure": "a calculated one from the Materials Project"}, "ground_state": {"method": "r²SCAN+rVV10", "program": "our DFT code", "energy_above_hull_meV_per_atom": 0, "magnetic_order": "none"}, "notes_on_the_results": {"notes": ["VASP then ran DD-RSH-CAM on three of the defect's structures and on the perfect cell, with the atoms held. Those are the states that were stable in r²SCAN or might become so, and the hybrid hasn't tested any other charge. The valence-band top is the perfect cell's highest level, moved by r²SCAN's step from its k-point to the true top, and the gap of 1.5 eV is DD-RSH-CAM's by our DFT code. These values leave out spin–orbit coupling, which narrows the ground state's gap by 0.02 eV. DD-RSH-CAM's share of exact exchange falls from 100% at short range to 10% at long range, which is the inverse of the crystal's electronic permittivity, and is half way between at 0.4 Å.", "As the Fermi level rises through the gap, the defect's charge goes from +1 to −1. (+1/−1) lies 1.25 eV above the valence-band top and 0.24 eV below the conduction-band bottom. It takes more than one electron at once (negative U), and there the charge 0 lies 0.22 eV higher by a hydrogen-like estimate.", "Counting from the valence-band top, the study from r²SCAN+rVV10's energies, in HSE06's gap of 1.4 eV, has (+1/−1) at 0.94 eV. That puts (+1/−1) 0.48 eV below HSE06's conduction-band bottom.", "At a charge of +1, it has 2 Hg at 2.27 to 2.29 Å, where Se had 2 Hg at 2.52 Å, and lies 0.8 Å off the site. At a charge of −1, it has 4 Hg at 2.47 to 2.84 Å, where Se had 2 Hg at 2.52 Å (of which 1 Hg is now 3.02 Å away), and lies 1.2 Å off the site."]}, "run_times": {"this_property": ["Our DFT code, r²SCAN DFPT permittivity and Born charges with their ground state (6 atoms, 196 k-points, further k-points of its own for the field's response): 83 s on 4 vCPUs (Intel Xeon 6975P-C).", "Our DFT code, RPA@r²SCAN dielectric matrix at one q-point with its ground state (6 atoms, 4 k-points, 654 empty bands, 150 eV screening cutoff): 9 s on 16 vCPUs (AMD EPYC).", "Our DFT code, DD-RSH-CAM single point (6 atoms, 144 k-points): 43 s on 16 vCPUs (AMD EPYC).", "Our DFT code, DD-RSH-CAM's screened stand-in single point with band energies (6 atoms, 144 k-points, bands at 2 k-points): 75 s on 16 vCPUs (AMD EPYC).", "Our DFT code, r²SCAN single point, 2 runs (6 atoms): 6 s (81 k-points) and 8 s (243 k-points) on 4 vCPUs.", "Our DFT code, r²SCAN single point with band energies, 5 runs (6 atoms): from 3 s (81 k-points, bands at 19 k-points) to 16 s (81 k-points, bands at 69 k-points) on 4 vCPUs, summing to 39 s.", "Our DFT code, HSE06 single point with band energies (6 atoms, 144 k-points, bands at 2 k-points): 47 s on 16 vCPUs (AMD EPYC).", "Our DFT code, r²SCAN DFPT Γ-point phonons, permittivity and Born charges with their ground state (6 atoms, 196 k-points, further k-points of its own for the field's response): 79 s on 4 vCPUs (AMD EPYC 9R45).", "pydefect, finite-size charge corrections, 12 runs: 2 s each on 4 vCPUs, summing to 24 s.", "Its runs, timed or not, include those on the perfect crystal, and the semilocal search for the defect's structures."]}}